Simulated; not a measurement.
{"material": "amorphous Nb₇₃Bi₂₇ oxide", "nominal_atomic_percent": {"Bi": 8.36, "Nb": 22.6, "O": 69.04}, "how_its_cells_were_made": "The learned potential PET-MAD-S 1.6 cooled 6 melts of about 98 atoms (starting temperature 3400 to 4100 K) at 75 to 90 K/ps, with its pressure corrected to DFT's, to 45% of their starting temperature, and then to 300 K in a few ps. VASP, in r²SCAN+rVV10 without spin, then relaxed each glass's atoms and volume at 0 K. Springs kept the hot anions from pairing. So fast a quench leaves more disorder than a real glass has, and the composition may really crystallise or unmix.", "cell": "Number 2 of 6. One cell's values scatter about the glass's.", "atoms_in_the_cell": {"Bi": 8, "Nb": 22, "O": 67}, "structure": {"method": "A learned potential's quench, last relaxed in r²SCAN+rVV10 by our DFT code.", "cubic_cell_side_angstrom": 11.361, "positions_angstrom": {"Bi": [[7.48, 7.41, 2.86], [8.66, 3.4, 7.84], [2.36, 10.86, 7.99], [7.94, 7.48, 6.52], [0.27, 3.54, 5.85], [10.16, 9.31, 9.04], [2.88, 2.07, 0.27], [1.75, 0.4, 3.45]], "Nb": [[9.19, 6.34, 11.2], [5.17, 2.18, 8.79], [3.29, 3.28, 3.72], [10.3, 0.29, 6.09], [10.4, 6.02, 3.53], [6.67, 4.45, 4.6], [5.08, 9.67, 4.55], [1.82, 5.03, 1.17], [10.12, 9.79, 3.42], [1.52, 8.06, 4.18], [0.36, 10.98, 0.24], [3.93, 9.88, 1.43], [1.92, 8.26, 10.39], [5.75, 4.81, 0.15], [7.68, 0.97, 4.6], [2.58, 4.74, 9.63], [3.41, 7.96, 6.75], [5.53, 5.43, 8.01], [8.4, 0.63, 9.75], [4.26, 6.82, 2.86], [6.05, 1.46, 1.19], [10.8, 5.96, 8.65]], "O": [[3.67, 10.47, 3.4], [0.32, 5.46, 2.05], [2.39, 10.95, 1.13], [6.55, 8.51, 4.76], [10.32, 4.73, 7.18], [2.05, 3.13, 2.11], [3.08, 8.82, 8.49], [6.43, 3.43, 1.11], [0.76, 7.54, 9.06], [3.08, 1.66, 4.57], [5.47, 6.12, 4.04], [11.05, 8.13, 3.16], [5.15, 3.55, 3.96], [5.12, 8.66, 2.62], [1.41, 3.9, 11.03], [1.56, 10.41, 9.91], [4.36, 6.36, 6.74], [2.43, 4.26, 4.93], [9.84, 7.38, 7.72], [3.14, 5.29, 2.61], [9.38, 6.48, 1.79], [1.2, 5.04, 8.4], [7.52, 0.85, 11.35], [5.12, 1.89, 10.65], [8.31, 0.37, 6.28], [5.17, 6.33, 1.29], [8.33, 10.37, 8.77], [10.38, 4.32, 4.28], [7.04, 1.26, 2.71], [11.13, 10.97, 7.59], [0.41, 1.05, 5.17], [9.99, 9.8, 5.32], [9.48, 2.07, 9.3], [6.73, 6.74, 8.35], [2.2, 6.4, 11.16], [3.3, 3.18, 9.02], [7.07, 5.46, 6.23], [6.08, 11.23, 4.71], [5.94, 4.29, 9.66], [3.6, 8.74, 11.34], [5.3, 10.95, 0.9], [2.47, 7.86, 2.53], [8.52, 9.34, 2.72], [4.33, 9.64, 6.32], [10.08, 11.0, 10.64], [7.72, 4.96, 3.28], [10.03, 2.22, 6.58], [9.06, 8.02, 10.6], [4.33, 1.85, 1.92], [0.59, 6.4, 4.57], [3.99, 5.93, 9.18], [3.8, 4.32, 0.13], [3.58, 7.92, 4.68], [7.56, 2.79, 5.13], [10.96, 5.93, 10.64], [11.08, 10.78, 2.06], [5.51, 3.56, 7.35], [7.35, 5.83, 11.36], [0.66, 1.35, 0.21], [1.66, 7.99, 6.24], [9.11, 5.23, 9.35], [6.95, 1.51, 8.71], [0.66, 8.81, 0.18], [1.12, 9.87, 4.33], [4.14, 0.72, 8.31], [8.96, 6.97, 4.49], [9.37, 0.48, 3.95]]}}, "density": {"method": "The volume that VASP's r²SCAN+rVV10 gave after the learned potential's quench.", "known_error": "It was 4% from the measured density (root mean square) in 45 oxide glasses and dense films.", "g_per_cm3": 5.42}, "thermal_conductivity": {"method": "Calculated by the harmonic theory of Allen and Feldman, in r²SCAN+rVV10 without spin, by our plane-wave PAW DFT code. That relaxed the cell's atoms again at its volume, to 0.003 eV/Å, and found its force constants by perturbation theory, at 500 eV and Γ. They were interpolated to 4×4×4 wavevectors, with the long-ranged forces of the Born charges. A mode's diffusivity sums its couplings to the others by the heat flux, and we gave that sum's delta function a Gaussian's standard deviation of 1.1 meV, which is four spacings of the lower half of the modes. The modes have Bose–Einstein statistics, and the structure is frozen at every temperature. Anharmonicity, the long free paths of sound waves, any electrons' heat and a film's interfaces are left out.", "known_error": "It usually reads low, and it failed its check on films. For about 55 bulk oxide glasses at room temperature, it gave a median 0.8 of the measured value, and 0.65 to 1.1 for eight in ten. About a quarter of those were measured as diffusivities, which we multiplied by our own heat capacities. For 19 oxide and nitride films the median was 0.8 too, but that range was 0.5 to 1.6, and it predicted the changes between one laboratory's films no better than assuming none. In–Zn and In–Ga–Zn oxides read 0.45 to 0.75, and no oxide of Hf or Zr could be checked. Other temperatures are nearly unchecked, and the cold values can be much lower still, as Si₃N₄'s was at 100 K.", "at_300_k_w_per_m_k": 0.679, "along_x_y_and_z_at_300_k_w_per_m_k": [0.736, 0.672, 0.63], "by_temperature_w_per_m_k": {"100 K": 0.348, "150 K": 0.473, "200 K": 0.564, "250 K": 0.63, "300 K": 0.679, "400 K": 0.742, "500 K": 0.779, "600 K": 0.801}}, "dielectric_response": {"method": "Perturbation theory in r²SCAN+rVV10 by our DFT code, on a shifted 2×2×2 mesh, with the ions' part from the harmonic modes at Γ. One soft mode can dominate that part in a cell.", "known_error": "These weren't themselves checked against measurements. In 356 oxide cells both constants were a median 2% above those of a method in VASP, whose static constant erred by about 25% against measured oxides. That one was 1.6 to 1.8 times too high for five of nine films with much La or Zr, and only 0.4 to 0.6 of the four highest measured constants, those of Nb₂O₅, SrTa₂O₆, LaLuO₃ and a bismuth borate.", "electronic_dielectric_constant": 4.74, "static_dielectric_constant": 30.8, "mean_born_charges_e": {"Bi": 4.61, "Nb": 6.14, "O": -2.57}}, "run_times": ["r²SCAN+rVV10 relaxation, perturbation theory with a field and Allen–Feldman sums in our DFT code (97 atoms): 584 s on 16 vCPUs (AMD EPYC)."]}